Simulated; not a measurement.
{"step": "Ir(cyclo[CCHCHCHCH])(cod)* → Ir(cod)* + cyclo[CCHCHCHCH]*", "abbreviations": {"cod": "1,5-cyclooctadiene, C8H12"}, "face": "Ir(111)", "about": "Part of a network of reactions for the thermal atomic layer deposition of Ir on itself. The slab was cut from the crystal at rev-vdW-DF2's lattice (a = 3.859 Å), and is 11.1 Å thick, with its lowest 67% of atoms held. In rev-vdW-DF2's tests of this slab with Cl, CO and an adatom, a finer k-mesh than the energies' moved an energy of adsorption by up to 0.02 eV (1.0%), a wider cell (where the site was the same) by 0.05 eV (2.3%), and more held layers by 0.06 eV (2.9%), where the percentages are of those energies' mean size.", "method": "Plane-wave PAW DFT in our DFT code. rev-vdW-DF2 made the structures and vibrations, from starts that learned potentials proposed, and r²SCAN+rVV10, optB88-vdW and RPBE are single points on those structures. optB88-vdW is close kin to rev-vdW-DF2, so their agreement shows little, and RPBE has no dispersion, so it binds large fragments too weakly. A star marks what is adsorbed. Each fragment is alone in its cell on a clean face, where a film that grows is crowded and rough. Energies are electronic, with no zero-point energy unless they say so. The slab is Ir150, with its lowest 100 atoms held, in a cell of 1.61 nm² by 30 Å, with a dipole correction. Its k-mesh is 2×2 shifted for structures and 3×3 shifted for energies, which are extrapolated from a Gaussian smearing of 0.2 eV. Each energy had a search for lower electronic states. rev-vdW-DF2's also tested for a magnet, and the other methods have spin only where it found one. Wavenumbers are with the slab held still, so by the reduced mass the stretch of a bond to one of its atoms is too low, by up to about half where that atom is much the lighter. Reactants and products are each at their lowest found, and apart, from runs that aren't among those timed here. Atoms count as bonded within 1.22 times the sum of their covalent radii plus 0.1 Å, and hollows of different stacking aren't told apart.", "search": "The learned potential PET-MAD began 32 scans, and refined the lowest, which it also tried at 24 other places. Another learned potential climbed from 32 copies of the lowest tops. DFT tried 4 of the lowest paths, and a lower one may exist. Moves between sites and conformers are taken to be faster than the step. One calculator jumped between all these structures, which is the likely cause of any warning on its trajectory's energy.", "known_errors": ["Against 15 barriers of small molecules on Ru, Rh, Ir and NiAl, derived from measurements (three are those of functionals that match molecular beams, one of them RPBE), the mean absolute error was 0.41 eV (46% of the mean size) in rev-vdW-DF2, 0.50 (55%) in r²SCAN+rVV10, 0.35 (39%) in optB88-vdW and 0.16 (18%) in RPBE. On average rev-vdW-DF2 put the 7 from the gas 0.56 eV (77%) too low, the 5 splittings on the surface 0.29 eV (31%) too low and the 3 recombinations 0.28 eV (22%) too high. In rev-vdW-DF2, 29 differences between them of over 0.2 eV (0.87 on average) were 58% off, and 86% had the right sign. So rev-vdW-DF2 missed our pass mark (0.2 eV and 25%, with differences under 50% off and 85% right in sign). RPBE met it. Trends between faces are barely tested. No measured case had a halogen, a precursor or a large ligand, or was on Mo or a silicide.", "In all 26 whole reactions that were checked against tabulated enthalpies (of metal halides, carbonyls and RuO₄), all four methods put the way from the gaseous precursor to the film too far uphill, by a mean 1.6 to 1.9 eV a molecule (47% to 57% of the mean size). Their spread doesn't show this error, and how it's shared among the steps is unknown.", "A random 162 steps were searched again on PET-MAD alone, about three times as hard and from another seed. In rev-vdW-DF2 its top was over 0.1 eV lower (about 14% of a typical barrier) in 24, and that much higher in 11. Only 10 of the lower ones were converged saddles that lead to the products, and those were at most 0.5 eV lower.", "As a test of the program alone, VASP made r²SCAN+rVV10 single points on the same structures for 1099 steps of smaller fragments without spin. Its barriers differed from our DFT code's by a mean 0.004 eV (0.6% of their mean size), and by at most 0.03."], "outcome": "The top is a saddle that was converged on DFT's forces, with a negative curvature along its mode. DFT relaxations from its two sides gave the structures before and after it. Those could stop at 0.05 eV/Å, so either may be a shelf and no true minimum.", "top_above_the_reactants_eV": {"rev-vdW-DF2": 0.65, "r²SCAN+rVV10": 0.68, "optB88-vdW": 0.54, "RPBE": 0.46, "range": "0.22 eV, 38% of their mean size (0.14 eV without RPBE)"}, "reaction_energy_eV": {"rev-vdW-DF2": 0.53, "r²SCAN+rVV10": 0.52, "optB88-vdW": 0.52, "RPBE": 0.31, "range": "0.22 eV, 47% of their mean size (0.01 eV without RPBE)", "signs": "agree"}, "rates": {"about": "By transition-state theory, at kT/h over the highest in free energy of the top and the two sides, with no tunnelling, diffusion or count of equivalent paths. Where two fragments meet, a constant is per site, and is to be multiplied by both coverages. The adsorbate's atoms vibrate harmonically on a rigid slab, with imaginary modes and those under 50 cm⁻¹ raised to that, which understates the entropy of what is loosely bound.", "°C": [200, 300, 400], "forward": {"rev-vdW-DF2_zero_point_change_to_the_top_eV": -0.06, "rev-vdW-DF2_prefactor_over_the_top_at_300_°C_per_s": "1.3e+13", "log10_rate_constant_per_s": {"rev-vdW-DF2": [6.7, 7.9, 8.7], "r²SCAN+rVV10": [6.4, 7.7, 8.5], "optB88-vdW": [7.9, 8.8, 9.5], "RPBE": [8.7, 9.6, 10.1], "range": [2.3, 1.9, 1.6], "range_without_RPBE": [1.5, 1.1, 1.0]}}, "backward": {"rev-vdW-DF2_zero_point_change_to_the_top_eV": 0.0, "rev-vdW-DF2_prefactor_over_the_top_at_300_°C_per_s": "3.9e+12", "log10_rate_constant_per_s": {"rev-vdW-DF2": [11.3, 11.5, 11.7], "r²SCAN+rVV10": [10.9, 11.2, 11.5], "optB88-vdW": [12.3, 12.4, 12.5], "RPBE": [11.0, 11.3, 11.5], "range": [1.4, 1.2, 1.0], "range_without_RPBE": [1.4, 1.2, 1.0]}}}, "in_rev-vdW-DF2": {"apart": {"Ir(cyclo[CCHCHCHCH])(cod)*": "Ir to 3 Ir; C to 1 Ir (×5)", "Ir(cod)*": "Ir to 3 Ir", "cyclo[CCHCHCHCH]*": "C to 2 Ir; C to 1 Ir (×4)"}, "along_the_path": {"before": {"eV_against_the_top_on_the_structures_mesh": -0.59, "parting_Ir1–C22_Å": 2.08, "bonded": "Ir to 3 Ir; C to 1 Ir (×5)"}, "top": {"eV_against_the_top_on_the_structures_mesh": 0.0, "parting_Ir1–C22_Å": 2.81, "bonded": "Ir to 3 Ir; C to 1 Ir (×3)"}, "after": {"eV_against_the_top_on_the_structures_mesh": 0.0, "parting_Ir1–C22_Å": 3.06, "bonded": "Ir to 3 Ir; C to 3 Ir; C to 1 Ir (×2)"}}, "at_the_top": {"bonds_to_the_slab_Å": {"Ir1–Ir(s)": [2.65, 2.65, 2.72], "C22–Ir(s)": [2.02], "C23–Ir(s)": [2.2], "C29–Ir(s)": [2.18]}, "own_bonds_Å": {"Ir1–C2": 2.14, "Ir1–C4": 2.15, "C2–C4": 1.43, "C4–C6": 1.52, "C6–C9": 1.54, "Ir1–C12": 2.16, "C9–C12": 1.51, "Ir1–C14": 2.19, "C12–C14": 1.42, "C14–C16": 1.52, "C2–C19": 1.51, "C16–C19": 1.54, "C22–C23": 1.47, "C23–C25": 1.46, "C25–C27": 1.37, "C22–C29": 1.48, "C27–C29": 1.47}, "bader_charge_e": 0.07, "bader_charges_e": {"Ir1": 0.33, "C2": -0.08, "C4": -0.08, "C6": 0.05, "C9": 0.05, "C12": -0.07, "C14": -0.1, "C16": 0.05, "C19": 0.06, "C22": -0.2, "C23": -0.11, "C25": -0.04, "C27": -0.04, "C29": -0.11}, "work_function_eV": {"clean": 5.75, "with_it": 4.55}, "d_band_centre_of_the_bonded_atoms_when_clean_eV": -2.13, "largest_move_of_a_slab_atom_Å": 0.11, "wavenumbers_cm-1": "26 44 67 75 81 101 110 122 167 175 191 216 247 257 281 309 350 374 380 452 466 494 547 573 596 664 678 733 770 781 785 790 793 812 813 820 854 856 877 894 937 959 977 978 980 986 989 1023 1053 1074 1077 1105 1138 1155 1163 1192 1209 1217 1236 1255 1276 1282 1311 1316 1327 1332 1344 1405 1417 1433 1436 1439 1462 1469 2787 2904 2905 2937 2947 2953 2960 2979 2984 2994 2996 3037 3049 3056 3112 3129", "structure_Å": "Ir1 0.00 0.00 2.22; C2 -1.06 -1.30 3.55; H3 -1.99 -1.61 3.06; C4 0.13 -1.95 3.11; H5 -0.03 -2.70 2.31; C6 1.39 -2.19 3.92; H7 1.13 -2.35 4.97; H8 1.85 -3.13 3.57; C9 2.41 -1.05 3.76; H10 3.09 -1.28 2.92; H11 3.05 -0.96 4.66; C12 1.76 0.28 3.44; H13 2.42 0.98 2.92; C14 0.64 0.81 4.14; H15 0.51 1.89 4.11; C16 0.00 0.13 5.35; H17 0.73 -0.52 5.85; H18 -0.29 0.90 6.08; C19 -1.24 -0.68 4.92; H20 -1.48 -1.46 5.66; H21 -2.11 -0.01 4.87; C22 0.04 2.77 1.76; C23 -1.15 3.52 2.21; H24 -2.08 3.02 2.47; C25 -0.67 4.68 2.96; H26 -1.32 5.41 3.44; C27 0.70 4.71 2.94; H28 1.34 5.46 3.40; C29 1.21 3.57 2.18; H30 2.15 3.09 2.47; Ir(s) -1.33 -0.77 0.05; Ir(s) 1.42 -0.77 0.04; Ir(s) 0.07 1.61 0.11; Ir(s) -1.37 3.98 0.06; Ir(s) 1.47 3.99 0.06"}}, "notes": ["Whatever has over nine atoms other than H is in a wider cell than the rest. Each energy is taken against its own cell's clean slab."], "doubts": ["Some of these results are doubtful; see the notes after them."], "notes_on_the_results": {"doubts": ["Ir(cyclo[CCHCHCHCH])(cod)* has a ring that lies on the slab, and holds its Ir by only one carbon, so it's well on the way to splitting.", "On a rigid slab the saddle has no imaginary mode, so its lowest one is left out of the rates."]}, "run_times": ["a search for a fragment's poses with the learned potential PET-MAD (180 atoms): 2,283 s on 16 vCPUs (AMD EPYC).", "a search for a step's saddles with the learned potential PET-MAD (180 atoms): 3,872 s on 16 vCPUs (AMD EPYC).", "rev-vdW-DF2 search for a saddle and its ends in our DFT code, with the learned potential PET-MAD choosing the steps, 2 runs (180 atoms): 2,398 to 4,598 s each on 16 vCPUs (AMD EPYC).", "rev-vdW-DF2 relaxation of a slab in our DFT code (150 atoms): 177 s on 16 vCPUs (AMD EPYC).", "a run of our DFT code that needed more memory, 2 runs (150 to 180 atoms): 260 to 311 s each on 16 vCPUs (AMD EPYC).", "rev-vdW-DF2 single point on a slab in our DFT code, with a search for lower electronic states, 2 runs (150 to 180 atoms): 962 to 1,337 s each on 32 vCPUs (AMD EPYC, Intel Xeon).", "r²SCAN+rVV10 single point on a slab in our DFT code, with a search for lower electronic states, 2 runs (150 to 180 atoms): 475 to 967 s each on 16 vCPUs (AMD EPYC).", "optB88-vdW single point on a slab in our DFT code, with a search for lower electronic states, 2 runs (150 to 180 atoms): 189 to 400 s each on 16 vCPUs (AMD EPYC).", "RPBE single point on a slab in our DFT code, with a search for lower electronic states, 2 runs (150 to 180 atoms): 123 to 302 s each on 16 vCPUs (AMD EPYC).", "rev-vdW-DF2 single point on a slab in our DFT code, with a search for lower electronic states (150 atoms): 111 s on 16 vCPUs (AMD EPYC).", "searches for saddles and their ends with a learned potential, and not DFT (180 atoms): 27 s on one shared H100.", "rev-vdW-DF2 force constants of an adsorbate by finite differences in our DFT code, 5 runs (180 atoms): 2,799 to 3,983 s each on 16 vCPUs (AMD EPYC)."]}